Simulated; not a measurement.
{"formula": "BaGeTe2", "space_group": "C2/c", "property": "Bader charges", "method": {"name": "r²SCAN+rVV10, with Bader's analysis of the density", "program": "our DFT code", "known_error": "In our tests on over 100 crystals, our DFT code's and VASP's mean charges of an element differed by 0.01 e in the median, and by about 0.3 e at most, in perchlorates, where our DFT code's match a calculation with all the electrons."}, "notes": ["A Bader charge is not an oxidation state: in a salt it's usually smaller, and in an alloy it also counts how the atoms share the space.", "Our own script averages the atoms' charges, and gives any maximum of the density on a bond between two like atoms of a non-metal or metalloid to those atoms.", "The values leave out spin–orbit coupling.", "The remaining notes are on the crystal's structure and ground state.", "The gap in r²SCAN+rVV10 is typically 20 to 30% too narrow, by our tests."], "values": {"mean_charges_e": {"Ba": 1.4, "Ge": 0.45, "Te": -0.93}, "mean_basin_volumes_Å3": {"Ba": 29.6, "Ge": 25.9, "Te": 48.3}}, "structure": {"cell": {"a": 9.055, "b": 10.294, "c": 7.645, "beta": 121.36}, "sites": [["Ba", "4e", 0, 0.1373, 0.25], ["Ge", "4e", 0, 0.5649, 0.25], ["Te", "8f", 0.223, 0.396, 0.2202]], "relaxed_in": "r²SCAN+rVV10", "starting_structure": "a calculated one from the Alexandria database"}, "ground_state": {"method": "r²SCAN+rVV10", "program": "our DFT code", "energy_above_hull_meV_per_atom": 141, "magnetic_order": "none"}, "run_times": {"this_property": ["Our DFT code, r²SCAN+rVV10 single point with Bader charges (8 atoms, 128 k-points): 26 s on 4 vCPUs (AMD EPYC)."]}}